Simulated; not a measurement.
{"formula": "YPoI", "space_group": "Pmmn", "property": "refractive index and optical absorption", "method": {"name": "r²SCAN with spin–orbit coupling, by independent particles, with the shift that would give HSE06's gap without the coupling, and without excitons, local fields or phonons", "program": "dft", "known_error": "In our tests it missed 15 measured gaps of compounds of Tl, Pb or Bi by 0.4 eV on average, mostly too low, and eight refractive indices were 4% too high."}, "notes": ["Each transition is smeared by 0.1 eV, which limits how well an onset is placed.", "Local fields would lower the index and the absorption most for light polarised perpendicular to its layers. In our tests on four layered semiconductors, that index less the one within the layers was 0.2 to 0.6 too high, so a large birefringence may be half the real one, and a small one many times too small or of the wrong sign.", "The remaining notes are on the crystal's structure and ground state.", "Nearly all the compounds of Po from which the hull is built are copies of like elements' compounds, so a missing competing phase is likelier than usual.", "The ground state's two gaps alone don't show whether spin–orbit coupling has inverted the bands.", "Without spin–orbit coupling, the gap in r²SCAN+rVV10 of a compound of Pb, Bi or Po can be far wider than the real one, as it is in PbTe and Bi₂Te₃.", "With spin–orbit coupling a gap in r²SCAN+rVV10 is usually too narrow, unless the bands are inverted, so it needn't be nearer the real one than the gap without."], "caution": "Some of these results are doubtful; see the notes after them.", "structure": {"origin_choice": 2, "cell": {"a": 4.35, "b": 6.254, "c": 8.656}, "sites": [["Y", "2a", 0.25, 0.25, 0.1328], ["Po", "2b", 0.25, 0.75, 0.1316], ["I", "2b", 0.25, 0.75, 0.6219]], "relaxed_in": "r²SCAN+rVV10", "starting_structure": "a guess, made by putting other elements into another crystal's structure, with its cell estimated from like compounds, by learned potentials and a fit to DFT's volumes"}, "values": {"refractive_index_at_long_wavelengths": 2.65, "electronic_permittivity": 7.04, "refractive_index_at_589_nm": 3.49, "refractive_index_at_589_nm_by_polarisation": {"along a": 3.47, "along b": 4.04, "along c": 2.86}, "birefringence_at_long_wavelengths": 0.394, "birefringence_at_589_nm": 1.179, "abbe_number": null, "onset_of_direct_absorption_at_1_per_μm_eV": 1.89, "onset_above_band_gap_eV": 0.86, "onset_of_direct_absorption_at_10_per_μm_eV": 2.19, "direct_absorption_at_589_nm_per_μm": 5.6, "efficiency_of_an_ideal_solar_cell_0.5_μm_thick_by_direct_absorption_percent": 12.4}, "ground_state": {"method": "r²SCAN+rVV10", "program": "dft", "energy_above_hull_meV_per_atom": 10, "magnetic_order": "none"}, "notes_on_the_results": {"notes": ["Every transition is moved up by 0.31 eV, which without the coupling would make the least direct gap 1.66 eV, as in HSE06. The coupling narrows r²SCAN's least direct gap by 0.53 eV, to 0.82 eV, which the shift makes 1.12 eV. It narrows r²SCAN's band gap by 0.53 eV, and the same change turns the 1.56 eV in HSE06 into 1.03 eV.", "Direct absorption that is under 1 per μm, but can still matter in a thick piece, begins at the least direct gap of 1.12 eV. The absorption at 589 nm is rough: near that height above the edge, a sum on this k-mesh without the coupling is up to 40% off the converged absorption. The absorption that is given below without the coupling is the converged one.", "Some polarisation reaches 1 per μm at 1.85 eV, and at 2.13 eV all of them do, a spread of 0.28 eV. By axis, it is first reached at 1.95 eV along a, 1.85 eV along b and 2.13 eV along c.", "Up to 8 eV, the mean ε₂, smoothed by 0.1 eV, has peaks of 7.7 at 2.5 eV and 6.8 at 5.4 eV.", "Light of 589 nm lies above the direct gap, so the index there is the real part of a complex one, which we haven't tested and which can change fast with the wavelength. The mean index doesn't rise from 656 nm to 486, where it is 3.21 and 3.04, so it has no Abbe number.", "Sunlight (AM1.5G) offers 46.5 mA/cm² above the band gap of 1.03 eV, of which a film 500 nm thick on a mirror, with no reflection at its front, absorbs 18.8 by direct transitions. With only the radiative loss of a perfect absorber with that gap, a film's efficiency would be 12.4%.", "Without the coupling, by the same functional and shift, absorption would reach 1 per μm at 2.38 eV, which is 0.82 eV above its band gap of 1.56 eV; the spread between polarisations would be 0.47 eV; at 589 nm the absorption would be 0.05 per μm and the index 2.99; a film's efficiency would be 9.6%."]}, "run_times": {"this_property": ["r²SCAN single point, 2 runs (6 atoms): 9 s (54 k-points) and 23 s (144 k-points) on 4 vCPUs (Intel Xeon).", "r²SCAN single point with band energies, 2 runs (6 atoms, 54 k-points): 12 s (bands at 26 k-points) and 21 s (bands at 79 k-points) on 4 vCPUs (Intel Xeon).", "HSE06 single point with band energies (6 atoms, 90 k-points, bands at 3 k-points): 42 s on 16 vCPUs (Intel Xeon).", "r²SCAN+SOC single point with band energies (6 atoms, 54 k-points, with a search for the band edges over many further k-points): 70 s on 16 vCPUs (AMD EPYC).", "r²SCAN+SOC single point with independent-particle optics (6 atoms, 108 k-points, 2,916-point k-mesh for the optics, 100 empty bands): 60 min on 16 vCPUs (Intel Xeon).", "r²SCAN single point with independent-particle optics (6 atoms, 108 k-points, 2,916-point k-mesh for the optics, 50 empty bands): 2.3 min on 16 vCPUs (Intel Xeon).", "r²SCAN single point with independent-particle optics (6 atoms, 80 k-points, 50 empty bands, k·p interpolation between the k-points): 3.4 min on 4 vCPUs (Intel Xeon).", "Together these used 17 vCPU-hours."]}}